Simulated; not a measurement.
{"formula": "CoIr4", "space_group": "R-3m", "property": "magnetic moments under pressure", "method": {"name": "r²SCAN, from cells of slightly less and more volume with the shape and atoms relaxed, at 0 K", "program": "dft", "known_error": "In our tests of r²SCAN on three strongly magnetic metals, the net moment's fall with pressure was within 12% of the measured one in two of them, but three times too small in YFe₂, and in 29 crystals whose d ln m/d ln V was 1 or more, another meta-GGA found no magnetic order in half, and typically differed by a factor of two in the rest."}, "notes": ["The values leave out spin–orbit coupling.", "The remaining notes are on the crystal's structure and ground state.", "Another structure of this formula, one from Alexandria in space group I4/m, lies 19 meV per atom below the crystal.", "r²SCAN puts the magnetic metals Cr, Fe and Co too low in energy beside many of their compounds, so one that has been made can seem unstable, most of all where that element is among its competing phases.", "r²SCAN can give a metal moments that are too large, or that the real one lacks, and can choose the wrong order."], "structure": {"cell": {"a": 2.696, "c": 32.542}, "sites": [["Co", "3a", 0, 0, 0], ["Ir", "6c", 0, 0, 0.2007], ["Ir", "6c", 0, 0, 0.3969]], "relaxed_in": "r²SCAN", "starting_structure": "a calculated one from the Alexandria database"}, "values": {"log_moment_slope_with_log_volume": 1.23, "hydrostatic_bulk_modulus_GPa": 335}, "ground_state": {"method": "r²SCAN", "program": "dft", "energy_above_hull_meV_per_atom": 26, "magnetic_order": "ferromagnetic"}, "notes_on_the_results": {"notes": ["With 2% less and more volume (steps of 0.02 in ln V), and the shape and atoms relaxed, in the same magnetic order, the pressure changes by +7.03 and −6.37 GPa, which is a bulk modulus of 335 GPa. Each 1% of volume changes a by 0.32% and c by 0.36%.", "The integral of the spin density's size, which is 0.54 μB per atom, changes by −2.56% when squeezed and by +2.35% when stretched, so d ln m/d ln V is 1.23. The net moment changes by −0.051 and +0.045 μB per formula unit."]}, "run_times": {"this_property": ["r²SCAN relaxation in a fixed cell, 5 runs (5 atoms, 1,568 k-points, spin-polarised): from 11 s (1 step) to 15 s (3 steps) on 16 vCPUs (AMD EPYC), summing to 64 s."]}}